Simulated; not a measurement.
{"formula": "Pd5Bi2Se2", "space_group": "C2/m", "property": "electric field gradients and quadrupole couplings", "method": {"name": "r²SCAN", "program": "dft", "known_error": "In our tests on 74 crystals, 83 quadrupole couplings of various elements lay typically 10% from the measured ones, and within 25% four times in five, though small ones can be far off."}, "notes": ["The gradients are for atoms at rest. Vzz is the tensor's principal value of largest size. A coupling is the size of eQVzz/h, for the isotope's tabulated quadrupole moment Q (Stone, IAEA, INDC(NDS)-0833, 2021, and for Bi arXiv:2503.19488). A site's number counts its element's sites in the structure's order. The gradients are calculated with harder PAW data than usual, which can change the gradients at elements other than Bi by about a tenth.", "Spin–orbit coupling is left out, which can move the gradients at and beside Bi. In our tests it moved some heavy elements' by next to nothing, and Bi's in Bi₂Se₃ by over half."], "caution": "Some of these results are doubtful; see the notes after them.", "structure": {"cell": {"a": 14.827, "b": 3.898, "c": 7.449, "beta": 109.92}, "sites": [["Pd", "2a", 0, 0, 0], ["Pd", "4i", 0.0589, 0, 0.3925], ["Pd", "4i", 0.4231, 0, 0.1709], ["Bi", "4i", 0.3659, 0, 0.7747], ["Se", "4i", 0.1515, 0, 0.7327]], "relaxed_in": "r²SCAN", "starting_structure": "a calculated one from the Alexandria database"}, "values": {"sites": {"Pd1": {"Vzz_1e21_V_per_m2": null}, "Pd2": {"Vzz_1e21_V_per_m2": null}, "Pd3": {"Vzz_1e21_V_per_m2": null}, "Bi": {"Vzz_1e21_V_per_m2": 17.8, "asymmetry": 0.0, "Vzz_axis": "along a (towards a neighbouring Pd)", "isotope": "209Bi", "quadrupole_coupling_size_MHz": 182, "highest_NQR_line_MHz": 30.3}, "Se": {"Vzz_1e21_V_per_m2": 11.0, "asymmetry": 0.08}}}, "ground_state": {"method": "r²SCAN", "program": "dft", "energy_above_hull_meV_per_atom": 82, "magnetic_order": "none"}, "notes_on_the_results": {"notes": ["In 10²¹ V/m², Vzz comes out as −5.59 (asymmetry 0.94) at Pd1, −8.51 (asymmetry 0.60) at Pd2 and +4.6 (asymmetry 0.35) at Pd3. That isn't given as a value, since it's what is left of large parts that cancel, on which our codes have disagreed.", "By Löwdin's projections, Bi's p orbital along the axis of Vzz holds 0.94 electrons, and the two across it 0.99 each on average. These counts move charge from anions to cations, so they compare only between sites with like neighbours, and to about 0.03 electron. In our tests an imbalance of under 0.2 electron followed the gradient poorly.", "At Se, a coarser mesh of k-points may change the gradient by up to a quarter, or by 0.04 × 10²¹ V/m² where it is small.", "Where the asymmetry is near 1, Vzz's sign and axis say little."]}, "run_times": {"this_property": ["r²SCAN single point with electric field gradients, 2 runs (9 atoms, 800 eV cutoff): 46 s (972 k-points) and 3.8 min (2,112 k-points) on 16 vCPUs (Intel Xeon).", "r²SCAN single point (9 atoms, 480 k-points): 39 s on 16 vCPUs (Intel Xeon).", "Together these used 83 vCPU-minutes."]}}